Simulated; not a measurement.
{"series": "Responses to fields and strains: Hf0.5Zr0.5O2 with n Al on cation sites, n Sc on cation sites and n anion vacancies, in a cell of 32 formula units, stress-free", "what_changes": "the number n", "about": "These values are gathered from the members' own records, and the series may have further members that aren't given here. A pair of members is compared in the methods that have both. The methods disagree on it if two put it in opposite orders, each by more than any stated margin, and it's otherwise too close to tell if one is within that margin. Signs are counted likewise. A percentage is null where the mean size is within the margin. Agreement between methods doesn't show that they're right.", "quantities": [{"quantity": "the polar phase's mean static permittivity", "methods_and_checks": ["DFT, for one domain at 0 K, from structures that the learned potential PET-MAD proposed. Each functional has its own relaxations. Against measurements, the static permittivity of stress-free cells in r²SCAN+rVV10 had errors of −31 to +145% (8 values) in HfO2 and its alloys and −11 to +27% (6 values) in ZrO2 and its alloys."], "members": [{"member": "n = 0 (Hf16Zr16O64)", "r²SCAN+rVV10": 22.9, "r²SCAN": 23.6, "PBEsol": 24.2, "LDA": 22.7, "HSE06": 22.7}, {"member": "n = 1 (Hf15Zr15AlScO63)", "r²SCAN+rVV10": 23.1, "r²SCAN": 23.9, "PBEsol": 24.4, "LDA": 23.0, "HSE06": 23.1}, {"member": "n = 2 (Hf14Zr14Al2Sc2O62)", "note": "Its own record lists a doubt. Of two searches for the stress-free polar phase, before any neutral vacancy was added, the less distorted cell was kept, which lay 14% of the way to another phase or variant. The other, at 32%, was 4 meV per formula unit lower in r²SCAN+rVV10.", "r²SCAN+rVV10": 25.8, "r²SCAN": 26.5, "PBEsol": 27.7, "LDA": 25.2, "HSE06": 28.3}], "agreement": {"margin": 0.3, "all methods": {"on_each_member's_sign": {"agree": 3, "disagree": 0}, "on_each_pair's_order": {"agree": 2, "disagree": 0, "too_close_to_tell": 1}}, "r²SCAN against r²SCAN+rVV10": {"on_each_member's_sign": {"agree": 3, "disagree": 0}, "on_each_pair's_order": {"agree": 2, "disagree": 0, "too_close_to_tell": 1}, "mean_difference": 0.733, "mean_absolute_difference_as_percent_of_the_mean_size": 3.1, "mean_absolute_difference_in_changes_between_members_as_percent_of_their_mean_size": 3.4}, "PBEsol against r²SCAN+rVV10": {"on_each_member's_sign": {"agree": 3, "disagree": 0}, "on_each_pair's_order": {"agree": 2, "disagree": 0, "too_close_to_tell": 1}, "mean_difference": 1.5, "mean_absolute_difference_as_percent_of_the_mean_size": 6.3, "mean_absolute_difference_in_changes_between_members_as_percent_of_their_mean_size": 20.7}, "LDA against r²SCAN+rVV10": {"on_each_member's_sign": {"agree": 3, "disagree": 0}, "on_each_pair's_order": {"agree": 2, "disagree": 0, "too_close_to_tell": 1}, "mean_difference": -0.3, "mean_absolute_difference_as_percent_of_the_mean_size": 1.3, "mean_absolute_difference_in_changes_between_members_as_percent_of_their_mean_size": 17.2}, "HSE06 against r²SCAN+rVV10": {"on_each_member's_sign": {"agree": 3, "disagree": 0}, "on_each_pair's_order": {"agree": 2, "disagree": 0, "too_close_to_tell": 1}, "mean_difference": 0.767, "mean_absolute_difference_as_percent_of_the_mean_size": 3.8, "mean_absolute_difference_in_changes_between_members_as_percent_of_their_mean_size": 93.1}}}, {"quantity": "the polar phase's e33, in C/m²", "methods_and_checks": ["DFT, for one domain at 0 K, from structures that the learned potential PET-MAD proposed. Each functional has its own relaxations. Signs are for an axis along the polarisation, as counted from the fluorite structure. This quantity wasn't checked against measurements in HfO2 or ZrO2."], "members": [{"member": "n = 0 (Hf16Zr16O64)", "r²SCAN+rVV10": -1.52, "r²SCAN": -1.37, "PBEsol": -1.44, "LDA": -1.61, "HSE06": -1.35}, {"member": "n = 1 (Hf15Zr15AlScO63)", "r²SCAN+rVV10": -1.46, "r²SCAN": -1.36, "PBEsol": -1.41, "LDA": -1.56, "HSE06": -1.37}, {"member": "n = 2 (Hf14Zr14Al2Sc2O62)", "note": "Its own record lists a doubt. Of two searches for the stress-free polar phase, before any neutral vacancy was added, the less distorted cell was kept, which lay 14% of the way to another phase or variant. The other, at 32%, was 4 meV per formula unit lower in r²SCAN+rVV10.", "r²SCAN": -1.68, "PBEsol": -1.95, "LDA": -1.8, "HSE06": -1.69}]}, {"quantity": "the polar phase's d33 with its plane clamped, in pm/V", "methods_and_checks": ["DFT, for one domain at 0 K, from structures that the learned potential PET-MAD proposed. Each functional has its own relaxations. Signs are for an axis along the polarisation, as counted from the fluorite structure. This quantity wasn't checked against measurements in HfO2 or ZrO2."], "members": [{"member": "n = 0 (Hf16Zr16O64)", "r²SCAN+rVV10": -3.88, "r²SCAN": -3.48, "PBEsol": -3.82, "LDA": -4.16, "HSE06": -3.32}, {"member": "n = 1 (Hf15Zr15AlScO63)", "r²SCAN+rVV10": -3.74, "r²SCAN": -3.51, "PBEsol": -3.76, "LDA": -4.01, "HSE06": -3.49}, {"member": "n = 2 (Hf14Zr14Al2Sc2O62)", "note": "Its own record lists a doubt. Of two searches for the stress-free polar phase, before any neutral vacancy was added, the less distorted cell was kept, which lay 14% of the way to another phase or variant. The other, at 32%, was 4 meV per formula unit lower in r²SCAN+rVV10. The polar phase's softest strain has a modulus of 40 GPa in r²SCAN+rVV10, 40 GPa in r²SCAN, 40 GPa in PBEsol, 61 GPa in LDA and 28 GPa in HSE06, so the constants d that involve it are uncertain.", "r²SCAN": -5.51, "PBEsol": -7.15, "LDA": -5.2, "HSE06": -6.59}]}, {"quantity": "the tetragonal phase's mean static permittivity", "methods_and_checks": ["DFT, for one domain at 0 K, from structures that the learned potential PET-MAD proposed. Each functional has its own relaxations. Against measurements, the static permittivity of stress-free cells in r²SCAN+rVV10 had errors of −31 to +145% (8 values) in HfO2 and its alloys and −11 to +27% (6 values) in ZrO2 and its alloys."], "members": [{"member": "n = 0 (Hf16Zr16O64)", "r²SCAN+rVV10": 60.2, "r²SCAN": 77.3, "PBEsol": 63.4, "LDA": 46.2, "HSE06": 62.9}, {"member": "n = 1 (Hf15Zr15AlScO63)", "note": "In every method the tetragonal cell has distorted with the cell's own period, and only 50 to 72% of the Hf and Zr that could have eight bonds keep them. That can halve its permittivity.", "r²SCAN+rVV10": 37.1, "r²SCAN": 39.0, "PBEsol": 37.3, "LDA": 38.2, "HSE06": 31.6}, {"member": "n = 2 (Hf14Zr14Al2Sc2O62)", "note": "In every method the tetragonal cell has distorted with the cell's own period, and only 57 to 67% of the Hf and Zr that could have eight bonds keep them. That can halve its permittivity. In r²SCAN+rVV10 the tetragonal cell would deform if it were wholly free, so its permittivity is only that of a held cell. The other methods weren't tested for that. The tetragonal phase's ions don't respond linearly to fields of ±1 MV/cm in r²SCAN+rVV10, so its linear values may hold only for much smaller ones.", "LDA": 35.2, "HSE06": 35.7}]}, {"quantity": "the monoclinic phase's mean static permittivity", "methods_and_checks": ["DFT, for one domain at 0 K, from structures that the learned potential PET-MAD proposed. Each functional has its own relaxations. Against measurements, the static permittivity of stress-free cells in r²SCAN+rVV10 had errors of −31 to +145% (8 values) in HfO2 and its alloys and −11 to +27% (6 values) in ZrO2 and its alloys."], "members": [{"member": "n = 0 (Hf16Zr16O64)", "r²SCAN+rVV10": 18.5, "r²SCAN": 18.8, "PBEsol": 19.4, "LDA": 18.5, "HSE06": 18.1}, {"member": "n = 1 (Hf15Zr15AlScO63)", "r²SCAN+rVV10": 18.3, "r²SCAN": 18.7, "PBEsol": 19.6, "LDA": 18.5, "HSE06": 18.1}, {"member": "n = 2 (Hf14Zr14Al2Sc2O62)", "r²SCAN+rVV10": 18.2, "r²SCAN": 18.7, "PBEsol": 19.1, "LDA": 18.1, "HSE06": 18.2}], "agreement": {"margin": 0.2, "all methods": {"on_each_member's_sign": {"agree": 3, "disagree": 0}, "on_each_pair's_order": {"agree": 0, "disagree": 0, "too_close_to_tell": 3}}, "r²SCAN against r²SCAN+rVV10": {"on_each_member's_sign": {"agree": 3, "disagree": 0}, "on_each_pair's_order": {"agree": 0, "disagree": 0, "too_close_to_tell": 3}, "mean_difference": 0.4, "mean_absolute_difference_as_percent_of_the_mean_size": 2.2, "mean_absolute_difference_in_changes_between_members_as_percent_of_their_mean_size": 66.7}, "PBEsol against r²SCAN+rVV10": {"on_each_member's_sign": {"agree": 3, "disagree": 0}, "on_each_pair's_order": {"agree": 1, "disagree": 0, "too_close_to_tell": 2}, "mean_difference": 1.03, "mean_absolute_difference_as_percent_of_the_mean_size": 5.6, "mean_absolute_difference_in_changes_between_members_as_percent_of_their_mean_size": 133.3}, "LDA against r²SCAN+rVV10": {"on_each_member's_sign": {"agree": 3, "disagree": 0}, "on_each_pair's_order": {"agree": 1, "disagree": 0, "too_close_to_tell": 2}, "mean_difference": 0.0333, "mean_absolute_difference_as_percent_of_the_mean_size": 0.5, "mean_absolute_difference_in_changes_between_members_as_percent_of_their_mean_size": 100.0}, "HSE06 against r²SCAN+rVV10": {"on_each_member's_sign": {"agree": 3, "disagree": 0}, "on_each_pair's_order": {"agree": 0, "disagree": 0, "too_close_to_tell": 3}, "mean_difference": -0.2, "mean_absolute_difference_as_percent_of_the_mean_size": 1.1, "mean_absolute_difference_in_changes_between_members_as_percent_of_their_mean_size": 133.3}}}]}